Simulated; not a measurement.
{"formula": "Ta5B2As", "space_group": "I4/mcm", "property": "Bader charges", "method": {"name": "r²SCAN, with Bader's analysis of the density", "program": "our DFT code", "known_error": "In our tests on over 100 crystals, our DFT code's and VASP's mean charges of an element differed by 0.01 e in the median, and by about 0.3 e at most, in perchlorates, where our DFT code's match a calculation with all the electrons."}, "notes": ["Sites are numbered by element in the order of the structure's list, and are given only where an element's atoms differ by 0.05 e or more.", "A Bader charge is not an oxidation state: in a salt it's usually smaller, and in an alloy it also counts how the atoms share the space.", "Our own script averages the atoms' charges, and gives any maximum of the density on a bond between two like atoms of a non-metal or metalloid to those atoms.", "Electrons between the atoms, as in an electride, count as an atom's unless the density has a maximum there.", "The values leave out spin–orbit coupling."], "structure": {"cell": {"a": 6.234, "c": 11.576}, "sites": [["Ta", "4c", 0, 0, 0], ["Ta", "16l", 0.1649, 0.6649, 0.1386], ["B", "8h", 0.38, 0.88, 0], ["As", "4a", 0, 0, 0.25]], "relaxed_in": "r²SCAN", "starting_structure": "a calculated one, made by putting other elements into a structure from the Materials Project or the Crystallography Open Database and relaxing it with the learned potential PET-OMat"}, "values": {"mean_charges_e": {"Ta": 0.88, "B": -1.42, "As": -1.58}, "charges_of_unlike_sites_e": {"Ta1": 0.68, "Ta2": 0.93}, "mean_basin_volumes_Å3": {"Ta": 14.4, "B": 11.0, "As": 18.3}}, "ground_state": {"method": "r²SCAN", "program": "our DFT code", "energy_above_hull_meV_per_atom": 0, "magnetic_order": "none"}, "run_times": {"this_property": ["Our DFT code, r²SCAN single point with Bader charges (16 atoms, 432 k-points): 70 s on 4 vCPUs (AMD EPYC)."]}}